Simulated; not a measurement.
{"formula": "Rh5In4Sn", "space_group": "P4/mmm", "property": "Mössbauer parameters", "of": {"nucleus": "119Sn"}, "method": {"name": "r²SCAN", "program": "dft", "known_error": "In our tests its isomer shifts missed 27 measured ones by 0.12 mm/s on average, and its splittings were typically a quarter off, and too large for tin(II)."}, "notes": ["The parameters are for atoms at rest. Velocities are for the γ ray of 23.87 keV. The splitting has the sign of eQVzz, for the excited level's tabulated quadrupole moment Q of −132 mb (Stone, IAEA, INDC(NDS)-0833, 2021).", "The isomer shift is against CaSnO₃ or SnO₂, from the density at the nucleus by a straight line that is fitted to the measured shifts of 27 sites. How well it ranks similar crystals hasn't been tested.", "Spin–orbit coupling is left out, which can move the gradients at and beside In and Sn. In our tests it moved some heavy elements' by next to nothing, and Bi's in Bi₂Se₃ by over half."], "values": {"sites": {"Sn": {"isomer_shift_mm_per_s": 1.41, "quadrupole_splitting_mm_per_s": 0.52, "Vzz_1e21_V_per_m2": -6.31, "asymmetry": 0, "Vzz_axis": "along c"}}}, "structure": {"cell": {"a": 3.12, "c": 17.01}, "sites": [["Rh", "1a", 0, 0, 0], ["Rh", "2g", 0, 0, 0.1984], ["Rh", "2g", 0, 0, 0.4027], ["In", "2h", 0.5, 0.5, 0.099], ["In", "2h", 0.5, 0.5, 0.2976], ["Sn", "1d", 0.5, 0.5, 0.5]], "relaxed_in": "r²SCAN", "starting_structure": "a calculated one from the Alexandria database"}, "ground_state": {"method": "r²SCAN", "program": "dft", "energy_above_hull_meV_per_atom": 31, "magnetic_order": "none"}, "notes_on_the_results": {"notes": ["By Löwdin's projections, Sn's valence shell holds 1.23 s and 2.57 p electrons, of which the p orbital along the axis of Vzz holds 0.91 electrons, and the two across it 0.83 each on average. These counts move charge from anions to cations, so they compare only between sites with like neighbours, and to about 0.03 electron. In our tests an imbalance of under 0.2 electron followed the gradient poorly. In a few test crystals an s electron was worth about +3.6 mm/s of shift, and a p electron −0.4."]}, "run_times": {"this_property": ["r²SCAN single point with electric field gradients, 2 runs (10 atoms): 13 s (1,200 k-points) and 17 s (2,352 k-points) on 16 vCPUs (AMD EPYC).", "r²SCAN single point (10 atoms, 484 k-points): 24 s on 4 vCPUs (AMD EPYC).", "Together these used 9.6 vCPU-minutes."]}}